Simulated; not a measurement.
{"formula": "YHf2Ru3", "space_group": "P4/mmm", "property": "Mössbauer parameters", "of": {"nucleus": "99Ru"}, "method": {"name": "r²SCAN", "program": "dft", "known_error": "In our tests its isomer shifts missed 11 measured ones by 0.06 mm/s on average, of a range of 1.9."}, "notes": ["The parameters are for atoms at rest. Velocities are for the γ ray of 89.4 keV. The coupling is eQVzz, for the excited level's tabulated quadrupole moment Q of +231 mb (Stone, IAEA, INDC(NDS)-0833, 2021). A site's number counts its element's sites in the structure's order.", "The isomer shift is against Ru metal, from the density at the nucleus by a straight line that is fitted to the measured shifts of 11 sites. Four of those are complex ions, which we calculated in salts of our own choice. We haven't compared this nucleus's calculated couplings with measured ones.", "Spin–orbit coupling is left out, which can move the gradients at and beside Hf. In our tests it moved some heavy elements' by next to nothing, and Bi's in Bi₂Se₃ by over half."], "structure": {"cell": {"a": 3.266, "c": 9.955}, "sites": [["Y", "1a", 0, 0, 0], ["Hf", "2g", 0, 0, 0.3365], ["Ru", "1d", 0.5, 0.5, 0.5], ["Ru", "2h", 0.5, 0.5, 0.1849]], "relaxed_in": "r²SCAN", "starting_structure": "a calculated one from the Alexandria database"}, "values": {"sites": {"Ru1": {"isomer_shift_mm_per_s": -0.14, "quadrupole_coupling_mm_per_s": -0.15, "Vzz_1e21_V_per_m2": -1.98, "asymmetry": 0, "Vzz_axis": "along c (towards a neighbouring Ru)"}, "Ru2": {"isomer_shift_mm_per_s": -0.11, "quadrupole_coupling_mm_per_s": 0.18, "Vzz_1e21_V_per_m2": 2.38, "asymmetry": 0, "Vzz_axis": "along c"}}, "mean_isomer_shift_mm_per_s": -0.12}, "ground_state": {"method": "r²SCAN", "program": "dft", "energy_above_hull_meV_per_atom": 0, "magnetic_order": "none"}, "notes_on_the_results": {"notes": ["By Löwdin's projections, Ru1's d orbitals hold 7.44 electrons, and dxy + dx²−y² − (dxz + dyz)/2 − dz² is −0.02, with z along the axis of Vzz; Ru2's d orbitals hold 7.49 electrons, and dxy + dx²−y² − (dxz + dyz)/2 − dz² is 0.00, with z along the axis of Vzz. These counts move charge from anions to cations, so they compare only between sites with like neighbours, and to about 0.03 electron. A positive imbalance makes Vzz more positive, but uneven p orbitals, which aren't counted, often outweigh it."]}, "run_times": {"this_property": ["r²SCAN single point with electric field gradients (6 atoms, 3,888 k-points): 15 s on 16 vCPUs (AMD EPYC).", "r²SCAN single point with electric field gradients (6 atoms, 1,800 k-points): 25 s on 4 vCPUs (AMD EPYC).", "r²SCAN single point (6 atoms, 864 k-points): 21 s on 4 vCPUs (AMD EPYC).", "Together these used 7.1 vCPU-minutes."]}}